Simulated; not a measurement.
{"formula": "C6H8N2", "space_group": "P2_1/c", "property": "orbital make-up of the electronic states", "method": {"name": "r²SCAN+rVV10, with Löwdin's projections of the states", "program": "our DFT code", "known_error": "In our tests on 61 crystals, our DFT code and VASP agreed within 0.05 eV on a centre and 1 point on a share nine times in ten, but another choice of orbitals often changes a share by 10 to 60% of itself, and typically moves a centre by 0.1 eV, or by 0.3 for an early metal's d and 0.7 for a metal's p."}, "notes": ["Our DFT code projects the states on free atoms' orbitals, made orthogonal by Löwdin's method, and our own script averages over energy, so counts and shares are approximate.", "A shell's centre is the mean energy of the middle 80% of its filled states, over all its element's atoms, and its marks are the means around their 10% and 90% points. Its count includes its share of the bonds, so a formally empty shell has one too.", "Energies are from the valence-band top, and states are counted down to −12 eV. A shell may have gaps between its marks, so its centre is a mean and needn't be a level. Weight in a distant band can pull a mark far out, and the centre too.", "The shares of the highest filled and the lowest empty state are means over any states that are degenerate with them. Those within 0.3 eV can differ, since a flatter band nearby can outweigh that state.", "The rest of the states lies in shells that aren't named, such as most elements' outer s, or in no orbital, as between the atoms.", "The remaining notes are on the crystal's structure and ground state.", "In a crystal of molecules, the gap in r²SCAN+rVV10 was typically 35 to 45% narrower than by G₀W₀ in our tests."], "caution": "Some of these results are doubtful; see the notes after them.", "structure": {"cell": {"a": 5.441, "b": 4.861, "c": 10.626, "beta": 106.1}, "sites": [["C", "4e", 0.0217, 0.0473, 0.125], ["C", "4e", 0.1771, 0.1869, 0.0612], ["C", "4e", 0.3709, 0.1078, 0.631], ["H", "4e", 0.0433, 0.0863, 0.2284], ["H", "4e", 0.333, 0.594, 0.0845], ["H", "4e", 0.3717, 0.0901, 0.7334], ["H", "4e", 0.4383, 0.6678, 0.8735], ["N", "4e", 0.1533, 0.1368, 0.9345]], "relaxed_in": "r²SCAN+rVV10", "starting_structure": "a measured one from the Crystallography Open Database"}, "values": {"filled_shells": {"C 2p": {"electrons_per_atom": 2.9, "centre_eV": -5.07, "lower_mark_eV": -9.6, "upper_mark_eV": -1.5}, "H 1s": {"electrons_per_atom": 0.7, "centre_eV": -5.46, "lower_mark_eV": -11.1, "upper_mark_eV": -3.0}, "N 2p": {"electrons_per_atom": 3.6, "centre_eV": -3.79, "lower_mark_eV": -9.5, "upper_mark_eV": -0.5}}, "shares_within_0.3_eV_of_the_valence_band_top_percent": {"N 2p": 57, "C 2p": 24, "H 1s": 5, "the rest": 14}, "shares_within_0.3_eV_of_the_conduction_band_bottom_percent": {"N 2p": 54, "C 2p": 37, "H 1s": 4, "the rest": 5}, "shares_of_the_highest_filled_state_percent": {"N 2p": 57, "C 2p": 24, "H 1s": 4, "the rest": 15}, "shares_of_the_lowest_empty_state_percent": {"N 2p": 54, "C 2p": 36, "H 1s": 5, "the rest": 5}}, "ground_state": {"method": "r²SCAN+rVV10", "program": "our DFT code", "energy_above_hull_meV_per_atom": 165, "magnetic_order": "none"}, "notes_on_the_results": {"notes": ["What a shell has below the lowest energy that is counted, as in the 2s bands of N, O and F, is left out, so its count can be short. That limit may run through a band here, so the marks and centres of H 1s may depend on it.", "The remaining notes are on the crystal's structure and ground state.", "Its volume ends 9% smaller than in the measured structure from which it began. The calculation leaves out thermal and zero-point expansion.", "Another structure of this formula, a measured one (COD 2236849) in space group P2_1/c too, made of separate C₆H₈N₂ molecules whose atoms are bonded differently, lies 43 meV per atom below the crystal."]}, "run_times": {"this_property": ["Our DFT code, r²SCAN+rVV10 single point with density of states (32 atoms, 75 k-points, 792-point k-mesh for the density of states): 30 s on 16 vCPUs (AMD EPYC)."]}}